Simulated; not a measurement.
{"formula": "Ge4As2Te7", "space_group": "R-3m", "property": "Bader charges", "method": {"name": "r²SCAN+rVV10, with Bader's analysis of the density", "program": "our DFT code", "known_error": "In our tests on over 100 crystals, our DFT code's and VASP's mean charges of an element differed by 0.01 e in the median, and by about 0.3 e at most, in perchlorates, where our DFT code's match a calculation with all the electrons."}, "notes": ["Sites are numbered by element in the order of the structure's list, and are given only where an element's atoms differ by 0.05 e or more.", "A Bader charge is not an oxidation state: in a salt it's usually smaller, and in an alloy it also counts how the atoms share the space.", "Our own script averages the atoms' charges, and gives any maximum of the density on a bond between two like atoms of a non-metal or metalloid to those atoms.", "The values leave out spin–orbit coupling.", "The remaining notes are on the crystal's structure and ground state.", "With spin–orbit coupling a gap in r²SCAN+rVV10 is usually too narrow, so it needn't be nearer the real one than the gap without."], "caution": "The crystal's structure or ground state is in some doubt; see the notes after the results.", "values": {"mean_charges_e": {"Ge": 0.42, "As": 0.2, "Te": -0.3}, "charges_of_unlike_sites_e": {"Te1": -0.42, "Te2": -0.1, "Te3": -0.31, "Te4": -0.42}, "mean_basin_volumes_Å3": {"Ge": 19.7, "As": 21.1, "Te": 32.9}}, "structure": {"cell": {"a": 4.141, "c": 71.065}, "sites": [["Ge", "6c", 0, 0, 0.0737], ["Ge", "6c", 0, 0, 0.3088], ["As", "6c", 0, 0, 0.4569], ["Te", "3a", 0, 0, 0], ["Te", "6c", 0, 0, 0.145], ["Te", "6c", 0, 0, 0.2358], ["Te", "6c", 0, 0, 0.3822]], "relaxed_in": "r²SCAN+rVV10", "starting_structure": "a calculated one from the Materials Project"}, "ground_state": {"method": "r²SCAN+rVV10", "program": "our DFT code", "energy_above_hull_meV_per_atom": 38, "magnetic_order": "none"}, "notes_on_the_results": {"notes": ["The remaining notes are on the crystal's structure and ground state.", "In r²SCAN+rVV10, a gap as narrow as this crystal's is often half the real one, or less."]}, "run_times": {"this_property": ["Our DFT code, r²SCAN+rVV10 single point with Bader charges (13 atoms, 169 k-points): 38 s on 4 vCPUs (AMD EPYC)."]}}